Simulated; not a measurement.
{"guest": "O", "face": "Al₃Ta(110)", "about": "O in place of Ta, from the face inwards. That bears on whether it gathers at the face of a growing film of Al3Ta, or is buried in it. The face was cut from the crystal with a = 3.85, c = 8.55 Å, with Al outermost.", "method": "Plane-wave PAW DFT in VASP 6.6.1, with its usual datasets at 450 eV. rev-vdW-DF2 made the structures, from the proposals of the learned potential PET-MAD. RPBE, BEEF-vdW and r²SCAN+rVV10 are single points on those, with all lengths scaled to each one's own lattice. The face is an ideal one, in a small cell with no other defect, and energies are electronic unless they say otherwise. The slab is Al42Ta12, 10.8 Å thick with its lowest 18 atoms held, in a cell of 0.70 nm² by 24.4 Å. Its k-mesh is 3×3 for structures and 4×4 shifted for energies, which are extrapolated from a Gaussian smearing of 0.2 eV, and have a dipole correction. The slab's runs have no spin, and each state was tested for a magnet from one start in rev-vdW-DF2. Against rev-vdW-DF2's, lengths are +0.9% in RPBE, +0.2% in BEEF-vdW, -0.5% in r²SCAN+rVV10. The guest is counted from H2O less H2, in the gas, and the atom that it replaces from solid Ta, which needn't be in equilibrium with this compound.", "search": "One Ta atom was replaced in each of 2 of its planes. At each site, PET-MAD relaxed 32 starts up to 1.5 Å off the site, and DFT the lowest one or two that stayed within 2.4 Å of it and left the other atoms on theirs. Any structure in which whole planes of the film had slid was set aside, even if lower, since these values are for the unfaulted film. The guest may be lower between the atoms, on top of the face, or where a neighbour has filled the site, none of which is sought here, and nor is any barrier.", "known_errors": ["Our check against measurements, mostly quoted ones, had only lone atoms in pure metals, with no halogen and only two on a lattice site. It added the interstitials' zero-point energies. For the deepest H's energy against the enthalpy of solution in the bulk, in 14 cases (H), rev-vdW-DF2 was off by a mean 0.11 eV (24% of their mean size), and by 21% in the changes between them, which met our mark. The first figure is 42% in RPBE, 52% in BEEF-vdW and 23% in r²SCAN+rVV10. For the face's state against the deepest, beside the enthalpy of segregation, in 15 cases (C, S, Si and H), rev-vdW-DF2 was off by a mean 0.29 eV (23% of their mean size), and by 56% in the changes between them, which missed our mark. The first figure is 25% in RPBE, 25% in BEEF-vdW and 30% in r²SCAN+rVV10. Those on a lattice site were off by 0.70 eV (50%) and 0.75 eV (79%), against measurements that we had marked beforehand as weak.", "In random samples, the differences between a case's states and tops moved by a mean 0.01 eV (1% of their mean size) and at most 0.10 eV, in 174 cases, with two more k-points each way in rev-vdW-DF2. Lone atoms' formation energies then moved by a mean 0.01 eV (1% of their mean size) and at most 0.14 eV, in 171 cases. The Bader charges' grid wasn't tested.", "Our DFT code, a second code with its own datasets, differed on the energies between states and tops by a mean 0.02 eV (1% of their mean size) and at most 0.14 eV, in 122 cases, and in r²SCAN+rVV10 by a mean 0.02 eV (1% of their mean size) and at most 0.15 eV, in 122 cases. It didn't repeat the formation energies.", "On lattice sites, a larger slab moved those differences in rev-vdW-DF2 by a mean 0.11 eV (13% of their mean size) and at most 0.53 eV, in 18 cases, and the formation energies by a mean 0.09 eV (5% of their mean size) and at most 0.59 eV, in 20 cases.", "Between the atoms, a larger slab moved those differences in rev-vdW-DF2 by a mean 0.08 eV (4% of their mean size) and at most 0.37 eV, in 9 cases, and the formation energies by a mean 0.05 eV (4% of their mean size) and at most 0.20 eV, in 9 cases.", "With three times the starts, on the same potential, 1 of 119 states and 1 of 15 tops were new or over 0.05 eV lower."], "sites": [{"site_under_the_outermost_atoms_Å": 1.3, "the_guest_lies": "beside or over the vacancy, rather than in it", "formation_energy_eV": {"rev-vdW-DF2": 0.36, "RPBE": 0.96, "BEEF-vdW": 0.64, "r²SCAN+rVV10": 0.8, "range": "0.60 eV, 87% of their mean size", "signs": "agree"}, "energy_over_that_at_4.0_Å_eV": {"rev-vdW-DF2": -0.21, "RPBE": -0.18, "BEEF-vdW": -0.31, "r²SCAN+rVV10": -0.17, "range": "0.14 eV, 64% of their mean size", "signs": "agree"}, "in_rev-vdW-DF2": {"move_off_the_site_Å": 1.93, "height_over_the_clean_face's_outermost_atoms_Å": -0.02, "nearest_neighbours_Å": {"Al": [1.82, 1.88, 1.88]}, "bader_charge_e": -1.75, "largest_move_of_a_film_atom_Å": 0.41, "it_and_its_neighbours_Å": "O 0.00 0.00 -0.02; Al 0.00 -1.29 -1.32; Al 1.84 0.40 0.08; Al -1.84 0.40 0.08"}}, {"site_under_the_outermost_atoms_Å": 4.0, "the_guest_lies": "beside or over the vacancy, rather than in it", "formation_energy_eV": {"rev-vdW-DF2": 0.57, "RPBE": 1.13, "BEEF-vdW": 0.95, "r²SCAN+rVV10": 0.97, "range": "0.56 eV, 62% of their mean size", "signs": "agree"}, "in_rev-vdW-DF2": {"move_off_the_site_Å": 1.55, "height_over_the_clean_face's_outermost_atoms_Å": -3.93, "nearest_neighbours_Å": {"Al": [1.97, 1.97, 2.03, 2.03]}, "bader_charge_e": -1.82, "largest_move_of_a_film_atom_Å": 0.12, "it_and_its_neighbours_Å": "O 0.00 0.00 -3.93; Al 0.59 1.36 -2.64; Al 0.59 -1.36 -2.64; Al 0.59 -1.35 -5.34; Al 0.59 1.35 -5.34"}}], "doubts": ["Some of these results are doubtful; see the notes after them."], "notes_on_the_results": {"doubts": ["The state at 1.3 Å isn't the lowest that was found. A structure with the guest over 2.4 Å from the site lies 0.29 eV lower, in rev-vdW-DF2 on the structures' mesh, and such structures weren't sought for themselves."]}, "run_times": ["a search with the learned potential PET-MAD, 3 runs (54 atoms): 43 to 48 s each on 16 vCPUs (AMD EPYC).", "rev-vdW-DF2 single point on a slab in our DFT code, 3 runs (54 atoms): 28 to 44 s each on 16 vCPUs (Intel Xeon).", "r²SCAN+rVV10 single point on a slab in our DFT code, 3 runs (54 atoms): 106 to 140 s each on 16 vCPUs (Intel Xeon)."]}